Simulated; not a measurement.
{"formula": "Hg2SnCl2", "space_group": "R-3m", "property": "Bader charges", "method": {"name": "r²SCAN+rVV10, with Bader's analysis of the density", "program": "our DFT code", "known_error": "In our tests on over 100 crystals, our DFT code's and VASP's mean charges of an element differed by 0.01 e in the median, and by about 0.3 e at most, in perchlorates, where our DFT code's match a calculation with all the electrons."}, "notes": ["A Bader charge is not an oxidation state: in a salt it's usually smaller, and in an alloy it also counts how the atoms share the space.", "Our own script averages the atoms' charges, and gives any maximum of the density on a bond between two like atoms of a non-metal or metalloid to those atoms.", "The values leave out spin–orbit coupling.", "The remaining notes are on the crystal's structure and ground state.", "The gap in r²SCAN+rVV10 is typically 20 to 30% too narrow, by our tests."], "values": {"mean_charges_e": {"Hg": 0.02, "Sn": 1.31, "Cl": -0.68}, "mean_basin_volumes_Å3": {"Hg": 37.2, "Sn": 22.0, "Cl": 31.0}}, "structure": {"cell": {"a": 4.159, "c": 31.742}, "sites": [["Hg", "6c", 0, 0, 0.1344], ["Sn", "3a", 0, 0, 0], ["Cl", "6c", 0, 0, 0.3817]], "relaxed_in": "r²SCAN+rVV10", "starting_structure": "a calculated one from the Alexandria database"}, "ground_state": {"method": "r²SCAN+rVV10", "program": "our DFT code", "energy_above_hull_meV_per_atom": 165, "magnetic_order": "none"}, "run_times": {"this_property": ["Our DFT code, r²SCAN+rVV10 single point with Bader charges (5 atoms, 338 k-points): 25 s on 4 vCPUs (Intel Xeon)."]}}